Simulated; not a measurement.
{"title": "Diffusion of Cr through NbSi₂, by Nb vacancies", "series": ["Cr in silicides, on a metal's site", "Guests in NbSi₂, on the Nb site"], "method": "Plane-wave PAW DFT in our DFT code, in a neutral periodic cell of the ideal crystal, of fixed size, at 0 K, with no zero-point energy or spin–orbit coupling. The learned potential PET-OMat-S 1.0 proposed starting structures, and gives none of the values. r²SCAN relaxed them with quicker settings: a 2×2×2 k-mesh, a smearing of 0.2 eV, coarser grids, larger cores for a host's late metals, and plane waves that fade out around 390 eV. r²SCAN's energies are single points at those structures, on a 5×5×5 mesh (interpolated from a coarser one) with that cutoff at 510 eV and a search for lower electronic and magnetic states, and are extrapolated from a smearing of 0.1 eV to none. PBEsol, RPBE and optB86b-vdW gave single points on the coarse mesh, with spin only where r²SCAN has moments and with those structures stretched to each one's own lattice, and take r²SCAN's correction for the mesh.", "search": "The potential found 14 forms and tried 61 paths between them. r²SCAN then made 24 relaxations, screened the saddles that could matter by single points, and made 24 climbing-image elastic bands, from bent starts. No saddle's vibrations were calculated. The search allows one vacancy, within 5.9 Å of the guest, and at most one host atom on a wrong site, so it leaves out clusters of vacancies. This is diffusion through the perfect lattice, while in a real film grain boundaries are often much faster.", "definitions": "The migration barrier is the highest saddle of the lowest path found on which the guest can travel without end, over the defect's lowest form. The pair has to travel as a whole, so the vacancy must also get round the guest, or leave it and come back. A binding energy is positive where the two attract. The activation energies are the highest saddle over the lone guest on its site, with and without the cost of making the vacancy, and hold at low temperature while few guests are paired. But where a vacancy costs less than the binding energy, most guests on these sites are paired in equilibrium, so the one with equilibrium vacancies counts from the pair, and equals the migration barrier. Clusters aren't allowed for. A guest that prefers another sort of site has to pay that difference too. A removed host atom goes to a reservoir at either of two limits. Each is where the host meets that pure element (body-centred cubic Nb; diamond-cubic Si) or, if that comes first, where the other element's vacancies cost nothing. Each method has its own limits, which are named as in r²SCAN. These are outer bounds, which ignore antisites, the host's other compounds and any that the guest would form. A relaxation volume is by how much the defect would swell the crystal at a fixed shape (which the bulk modulus also assumes), and directions are on the conventional cell's three axes.", "known_errors": "Against measurements, the main method's activation energies with equilibrium vacancies, taken at a pure element's chemical potential or midway between the two and not at these records' narrower limits, were 51% off on average (2.25 eV, and at worst 101% too high, for Mo in MoSi₂) for 10 cases in TiC, ZrC, NbC, NiAl, MoSi₂, TiSi₂, CoSi₂ and TiN, and 9 were too high. That misses our mark for the values. The other functionals erred alike. The cell's size and the search's limits explain a part. The rest, which wasn't tested, is probably that real samples are off stoichiometry, and diffuse by clusters of defects or along boundaries. So diffusion in a real film may be many decades faster. The barrier wasn't checked apart from the other terms. In tests, a final mesh 1.6 times as dense moved 9 barriers by 0.01 eV on average (0.4% of their size, and 0.03 eV at most), and 21 vacancies' formation energies by 0.03 eV on average (1.4% of their size, and 0.13 eV at most). Cells of twice the size moved 14 barriers by 0.09 eV on average (3.0% of their size, and 0.39 eV at most), and 12 vacancies' formation energies by 0.07 eV on average (2.3% of their size, and 0.29 eV at most). VASP in our DFT code's place moved 7 barriers by 0.01 eV on average (0.3% of their size, and 0.02 eV at most), and 4 vacancies' formation energies by 0.01 eV on average (0.3% of their size, and 0.02 eV at most). The search can miss a lower path or form. Of 53 routes that a test searched again, twice as hard and with other potentials, 4 ended with a saddle or a resting form over 0.1 eV lower, and 2 with one that much higher, by up to 23% of the barrier. Binding energies are less sure in proportion. The denser mesh moved 7 of them by 0.03 eV on average (9% of their size, and 0.06 eV at most), and the larger cells moved 10 by 0.04 eV (10%, and 0.14 eV at most).", "doubts": ["Some of these results are doubtful; see the notes after them."], "host": {"name": "NbSi₂", "structure": "CrSi₂ type", "space_group": "P6_222 (180)", "r²SCAN lattice constants, Å": [4.795, 4.795, 6.582], "r²SCAN bulk modulus, GPa": 185, "supercell": "162 sites, at least 13.16 Å from their images", "formation energy, eV per atom": {"r²SCAN": -0.53, "PBEsol": -0.66, "RPBE": -0.53, "optB86b-vdW": -0.53}, "r²SCAN mean Bader charges, e": {"Nb": 0.9, "Si": -0.45}, "r²SCAN chemical potentials, in eV from the pure elements'": {"Nb-rich": {"Nb": 0.0, "Si": -0.8}, "Si-rich": {"Nb": -1.6, "Si": 0.0}}}, "values": {"migration barrier, eV": {"r²SCAN": 4.94, "PBEsol": 5.01, "RPBE": 4.71, "optB86b-vdW": 4.76}, "vacancy's formation energy, eV": {"against pure Nb": {"r²SCAN": 3.97, "PBEsol": 3.84, "RPBE": 3.58, "optB86b-vdW": 3.65}, "Nb-rich": {"r²SCAN": 3.97, "PBEsol": 3.84, "RPBE": 3.58, "optB86b-vdW": 3.65}, "Si-rich": {"r²SCAN": 2.36, "PBEsol": 1.87, "RPBE": 2.0, "optB86b-vdW": 2.05}}, "activation energy with equilibrium vacancies, eV": {"Nb-rich": {"r²SCAN": 8.71, "PBEsol": 8.57, "RPBE": 8.04, "optB86b-vdW": 8.14}, "Si-rich": {"r²SCAN": 7.11, "PBEsol": 6.59, "RPBE": 6.46, "optB86b-vdW": 6.54}}, "binding energy of the lowest pair, eV": {"r²SCAN": 0.19, "PBEsol": 0.28, "RPBE": 0.25, "optB86b-vdW": 0.27}, "activation energy at a fixed concentration of vacancies, eV": {"r²SCAN": 4.74, "PBEsol": 4.73, "RPBE": 4.46, "optB86b-vdW": 4.49}, "r²SCAN binding energy of a pair 4.79 Å apart, partly with the quicker settings, eV": 0.02, "the path's highest hop that moves the guest": {"in which": "the guest moves 2.28 Å and an atom of Si moves 2.25 Å", "its top over the lowest pair, eV": {"r²SCAN": 4.62, "PBEsol": 5.01, "RPBE": 4.59, "optB86b-vdW": 4.76}}, "directions": "That barrier is for travel along [0 1 0] or any equivalent. A vacancy that goes further than 5.9 Å from the guest wasn't tried, and might open more directions at that barrier.", "migration barrier in all three dimensions (an upper bound), eV": {"r²SCAN": 5.02, "PBEsol": 5.13, "RPBE": 4.76, "optB86b-vdW": 4.88}, "agreement": "r²SCAN, PBEsol, RPBE and optB86b-vdW put the migration barrier from 4.71 to 5.01 eV, a spread of 6% of r²SCAN's value."}, "rates": {"about": "Each is log₁₀ of a rate in s⁻¹, as ν exp(−E/kT) with that functional's energy. ν is 3.2 THz, the frequency in a sine-shaped well of the limiting hop's r²SCAN height, length and mass. That leaves out the entropy and the number of equivalent hops, which can add two or more decades, and an error of 0.1 eV is 0.75 decades at 400 °C.", "one pair's passages over the highest saddle": {"100 °C": {"r²SCAN": -54.2, "PBEsol": -55.1, "RPBE": -51.1, "optB86b-vdW": -51.8}, "400 °C": {"r²SCAN": -24.5, "PBEsol": -25.0, "RPBE": -22.8, "optB86b-vdW": -23.2}, "800 °C": {"r²SCAN": -10.7, "PBEsol": -11.0, "RPBE": -9.6, "optB86b-vdW": -9.9}}}, "the lowest form, in r²SCAN": {"form": "The guest is on a site of Nb, 0.04 Å from its centre. Empty site: Nb (3.3 Å from the guest).", "guest's nearest atoms' distances, Å": {"Si": [2.51, 2.52, 2.53, 2.54, 2.64, 2.64, 2.67, 2.67, 2.68, 2.82], "Nb": [3.22, 3.26]}, "guest's Bader charge, e": 0.53, "guest's Bader volume, Å³": 11.2, "guest's moment, μB": 0.66, "relaxation volume, Å³": -12.8, "atoms around the guest (x y z from it, Å)": "Si 1.18 -0.65 -2.12; Si -1.24 0.62 -2.10; Si -1.23 -0.56 2.14; Si 1.16 0.64 2.16; Si -0.10 2.64 0.10; Si 2.32 1.28 0.02; Si 2.33 -1.31 0.03; Si -2.28 1.39 0.12; Si -2.35 -1.29 0.01; Si -0.02 -2.82 0.02; Nb 1.18 2.06 -2.17; Nb -1.22 -2.10 -2.18; Nb 1.18 -2.09 2.23"}, "the highest saddle, in r²SCAN": {"on a hop in which": "an atom of Si moves 3.38 Å and an atom of Si moves 2.21 Å", "guest's nearest atoms' distances, Å": {"Si": [2.22, 2.36, 2.37, 2.46, 2.54, 2.58, 2.79], "Nb": [2.81]}, "guest's Bader charge, e": 0.33, "guest's Bader volume, Å³": 11.3, "guest's moment, μB": 1.31, "relaxation volume, Å³": -0.9, "guest's moment in the other methods, μB": {"PBEsol": 0.0, "RPBE": 0.0, "optB86b-vdW": 0.0}, "atoms around the guest (x y z from it, Å)": "Si -0.50 -2.16 -0.11; Si 2.35 0.18 -0.01; Si 0.82 2.21 -0.29; Si 1.00 0.32 -2.22; Si 1.04 -1.00 2.09; Si -1.45 0.38 2.10; Si -1.46 -0.96 -2.17; Nb -2.78 -0.40 0.01; Nb 0.93 1.72 2.22; Nb -1.42 1.71 -2.15; Nb 0.92 -2.41 -2.20"}, "path": {"about": "Energies here are r²SCAN's with the quicker settings, over form A, which is the lowest with the final ones. These hops can be repeated without end, and each round advances the guest by 2.4 Å along [0 1 0] on average.", "forms": {"A": {"energy, eV": 0.0, "form": "The guest is on a site of Nb, 0.04 Å from its centre. Empty site: Nb (3.3 Å from the guest)."}, "B": {"energy, eV": 0.17, "form": "The guest is on a site of Nb, 0.03 Å from its centre. Empty site: Nb (4.8 Å from the guest)."}, "C": {"energy, eV": 4.28, "form": "The guest is on a site of Si, 0.59 Å from its centre. Empty or shared sites: Nb (2.2 Å from the guest), Nb (3.1 Å from the guest). An atom of Si (2.6 Å from the guest) lies off the sites, 2.41 Å from an atom of Si."}, "D": {"energy, eV": 4.24, "form": "The guest lies off the sites, 0.7 Å from the nearest. Empty or shared sites: Si (0.7 Å from the guest), Nb (3.4 Å from the guest). An atom of Si (2.4 Å from the guest) stands on a site of Nb."}, "E": {"energy, eV": 3.98, "form": "The guest lies off the sites, 1.01 Å from the nearest. Empty or shared sites: Si (1.0 Å from the guest), Nb (2.0 Å from the guest), Nb (3.8 Å from the guest). An atom of Si lies off the sites, 2.37 Å from the guest."}}, "hops": [{"from": "A", "to": "B", "in which": "an atom of Nb moves 3.28 Å", "top, eV": 4.88}, {"from": "B", "to": "C", "in which": "the guest moves 2.28 Å and an atom of Si moves 2.25 Å", "top, eV": 4.62}, {"from": "C", "to": "D", "in which": "an atom of Si moves 1.39 Å and the guest moves 1.16 Å", "top, eV": 4.42}, {"from": "D", "to": "E", "in which": "an atom of Si moves 3.38 Å and an atom of Si moves 2.21 Å", "top, eV": 4.94}, {"from": "E", "to": "B", "in which": "the guest moves 2.05 Å and an atom of Si moves 1.42 Å", "top, eV": 4.09}, {"from": "B", "to": "A", "in which": "an atom of Nb moves 3.28 Å", "top, eV": 4.88}, {"from": "A", "to": "A", "in which": "the guest moves 3.28 Å", "top, eV": 3.62}]}, "notes_on_the_results": {"doubts": ["A host atom's hop limits the path, and atoms can take wrong sites well under its top. Cycles with two host atoms on wrong sites weren't tried, so the barrier is an upper bound."]}, "run_times": ["r²SCAN relaxation of the perfect supercell, in our DFT code (162 atoms): 75 s on 16 vCPUs (AMD EPYC).", "r²SCAN single points at the full cutoff, on the fine mesh with a search for lower electronic states, and on the coarse mesh, in our DFT code, 11 runs (161 to 162 atoms): 33 to 55 s each on one H100.", "single points in PBEsol, RPBE, optB86b-vdW, in our DFT code, 4 runs (161 to 162 atoms): 11 to 294 s each on one H100.", "relaxations of a reference crystal or molecule in each functional, in our DFT code, 8 runs (1 to 9 atoms): 6 to 70 s each on 8 vCPUs (AMD EPYC, AMD EPYC 9755).", "a search for forms and paths with the learned potential PET-OMat-S 1.0, which only proposes structures (161 atoms): 1,340 s on 8 vCPUs (AMD EPYC).", "a stretch of the search for the lowest path, which is many r²SCAN relaxations and elastic bands, in our DFT code (161 atoms): 2,635 s on one H100.", "a search for single sites' forms with the learned potential PET-OMat-S 1.0, which only proposes structures, 2 runs (161 to 162 atoms): 90 to 411 s each on 4 vCPUs (AMD EPYC).", "r²SCAN relaxations of one site, in our DFT code, 2 runs (161 to 162 atoms): 396 to 700 s each on 8 vCPUs (AMD EPYC, AMD EPYC 9755)."]}